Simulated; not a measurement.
{"formula": "NbN", "space_group": "P-6m2", "property": "Raman spectrum", "method": {"name": "harmonic modes at Γ, from force constants by perturbation theory in r²SCAN", "program": "The DFT code, with our own scripts for the modes and their symmetries", "known_error": "In our tests on 8 metals, half of 23 measured Raman lines were met within 2.1%, but three were 13 to 15% off."}, "notes": ["The lines' areas aren't calculated.", "The k-points can move a metal's low modes far: in our tests a denser mesh raised one by half in one metal, and made a large imaginary one real in another.", "The remaining notes are on the crystal's structure and ground state.", "A real form can lie above another if it is made at high pressure or temperature. DFT can also misrank two forms, as r²SCAN puts rutile above anatase, and hcp Co above bcc."], "caution": "Some of these results are doubtful; see the notes after them.", "structure": {"cell": {"a": 2.953, "c": 2.877}, "sites": [["Nb", "1a", 0, 0, 0], ["N", "1d", "1/3", "2/3", 0.5]], "relaxed_in": "r²SCAN", "starting_structure": "a calculated one from the Materials Project"}, "values": {"lines_allowed_by_symmetry": 1, "strongest_line_cm-1": 520, "strongest_line_percent_of_area": null, "strongest_line_efficiency_1e-9_per_cm_per_sr": null, "total_efficiency_1e-9_per_cm_per_sr": null, "lines": [{"frequency_cm-1": 520, "symmetry": "E′", "kinetic_energy_and_motion": "N 87%"}], "optical_modes_by_where_symmetry_allows_them": {"infrared": "A2″", "Raman and infrared": "E′"}}, "ground_state": {"method": "r²SCAN", "program": "dft", "energy_above_hull_meV_per_atom": 6, "magnetic_order": "none"}, "notes_on_the_results": {"notes": ["In r²SCAN the crystal has no gap, so any laser would be in resonance.", "A separate calculation of its harmonic spectrum, by frozen waves, found no imaginary mode at its own wavevectors.", "The remaining notes are on the crystal's structure and ground state.", "The crystal lies 6 meV per atom above another structure of this formula, one built by analogy with a form of TaN, in space group P-62m."]}, "run_times": {"this_property": ["r²SCAN DFPT Γ-point phonons with their ground state (2 atoms, 11,132 k-points): 49 s on 16 vCPUs (AMD EPYC)."]}}